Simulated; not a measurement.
{"formula": "Ga2TeS2", "space_group": "Cc", "property": "point defect", "of": {"defect": "S on Ga's site", "site": ["Ga", "4a", 0, 0.0707, 0]}, "method": {"name": "r²SCAN+rVV10 supercell at one k-point, searched from several starting structures in PBEsol, corrected for its size, and set against HSE06's band edges", "program": "VASP 6.6.1, with our DFT code for the band edges and the permittivity, and pydefect 0.10.1 for the correction"}, "notes": ["Charges from +3 to −3 were calculated, in a supercell of 50 atoms whose images lie 10.5 Å apart. There, at one mean-value k-point, away from Γ, VASP relaxed 28 defect structures with PBEsol, and then, with r²SCAN+rVV10, the best at each charge that the defect held. A relaxation stops, often at its first step in the second functional, once it is predicted to gain under 4 meV more in the first or 8 meV in the second, and that gain is counted. One that runs out of steps may have up to 50 meV left. The size correction (after Kumagai and Oba) uses a static permittivity of 9.4 to 14.1 by axis. Of two sites it is on the one that is lowest at a charge of +3, by 1.02 eV in PBEsol. Its other charges were started only there, and on another site its levels may differ.", "The remaining notes are on the crystal's structure and ground state.", "The gap in r²SCAN+rVV10 is typically 20 to 30% too narrow, by our tests.", "With spin–orbit coupling a gap in r²SCAN+rVV10 is usually too narrow, so it needn't be nearer the real one than the gap without."], "caution": "Some of these results are doubtful; see the notes after them.", "structure": {"cell": {"a": 11.956, "b": 6.483, "c": 7.385, "beta": 119.77}, "sites": [["Ga", "4a", 0, 0.0707, 0], ["Ga", "4a", 0.1481, 0.4065, 0.4809], ["Te", "4a", 0.3529, 0.3598, 0.0979], ["S", "4a", 0.0313, 0.4126, 0.1149], ["S", "4a", 0.1877, 0.0886, 0.6061]], "relaxed_in": "r²SCAN+rVV10", "starting_structure": "a calculated one from the Open Quantum Materials Database"}, "values": {"host_band_gap_eV": 2.53, "stable_charges": [1, 0, -1, -2, -3], "transition_levels": [{"charges": "+1/0", "above_valence_band_eV": 0.72, "below_conduction_band_eV": 1.8}, {"charges": "0/-1", "above_valence_band_eV": 1.06, "below_conduction_band_eV": 1.47}, {"charges": "-1/-2", "above_valence_band_eV": 1.86, "below_conduction_band_eV": 0.67}, {"charges": "-2/-3", "above_valence_band_eV": 1.94, "below_conduction_band_eV": 0.59}], "formation_energy_with_fermi_level_at_valence_band_top_eV": {"+3": 3.05, "+2": 2.46, "+1": 2.22, "0": 2.95, "-1": 4.0, "-2": 5.86, "-3": 7.8}, "formation_energy_with_fermi_level_in_mid_gap_eV": 2.74, "growth_for_these_energies": {"favours_the_defect": "most", "chemical_potentials_from_elements_at_0_K_eV": {"S": -0.78, "Ga": -0.88}, "in_equilibrium_with": ["the phases into which the crystal would decompose, in its place", "solid Ga₂S₃ from the Materials Project", "solid Ga₂Te₃ from the Materials Project", "solid Ga₂Te₅ from the Materials Project"]}, "opposite_growth": {"chemical_potentials_from_elements_at_0_K_eV": {"S": -0.92, "Ga": -0.67}, "in_equilibrium_with": ["the phases into which the crystal would decompose, in its place", "solid Ga₂S₃ from the Materials Project", "solid Ga₂Te₃ from the Materials Project", "solid Ga₇Te₁₀ from the Materials Project"], "adds_to_formation_energy_eV": 0.35}, "unpaired_electrons": {"+1": 0, "0": 1, "-1": 0, "-2": 1, "-3": 0}, "capture_of_a_carrier": {"charge_before": 0, "captures": "electron", "zero_phonon_line_eV": 1.47, "relaxation_energy_eV": 0.48, "mean_phonon_energy_meV": 21, "huang_rhys_factor": 23.3, "classical_barrier_to_nonradiative_capture_eV": 0.51, "emission_peak_if_radiative_eV": 0.99, "emission_width_at_300_K_eV": 0.38}}, "ground_state": {"method": "r²SCAN+rVV10", "program": "our DFT code", "energy_above_hull_meV_per_atom": 58, "magnetic_order": "none"}, "notes_on_the_results": {"notes": ["Aligned by the mean electrostatic potential, HSE06's valence-band top lies 0.32 eV below r²SCAN+rVV10's, and its conduction-band bottom 0.24 eV above r²SCAN+rVV10's, whose gap is 1.97 eV with the supercell's settings. These values leave out spin–orbit coupling, which narrows the ground state's gap by 0.11 eV. Unless it is said below, a deep level stays put while those edges move, so its depth changes by that edge's shift.", "At a charge of +1, it has 1 S at 2.01 Å and 2 Te at 2.55 to 2.71 Å, where Ga had 2 S at 2.23 to 2.34 Å and 2 Te at 2.60 to 2.63 Å (of which 1 S is now 3.04 Å away), and lies 0.4 Å off the site. At a charge of 0, with one unpaired electron and 60% of the atoms' spin on two Te, it has 1 S at 2.02 Å and 2 Te at 2.59 to 2.73 Å, where Ga had 2 S at 2.23 to 2.34 Å and 2 Te at 2.60 to 2.63 Å (of which 1 S is now 3.54 Å away), and lies 1.2 Å off the site. At a charge of −1, it has 1 S at 2.06 Å and 2 Te at 2.69 to 2.83 Å, where Ga had 2 S at 2.23 to 2.34 Å and 2 Te at 2.60 to 2.63 Å (of which 1 S is now 3.29 Å away), and lies 0.9 Å off the site. At a charge of −2, with one unpaired electron and 74% of the atoms' spin on two Te and one S, it has 1 S at 2.03 Å and 1 Ga at 2.39 Å, where Ga had 2 S at 2.23 to 2.34 Å and 2 Te at 2.60 to 2.63 Å (of which 2 Te are now 3.20 to 3.23 Å away and 1 S is now 3.21 Å away), and lies 1.3 Å off the site, and one S atom has moved 0.9 Å away from the defect's site. At a charge of −3, it has 1 S at 2.06 Å and 1 Ga at 2.28 Å, where Ga had 2 S at 2.23 to 2.34 Å and 2 Te at 2.60 to 2.63 Å (of which 2 Te are now 3.20 to 3.48 Å away and 1 S is now 3.18 Å away), and lies 1.4 Å off the site, and one S atom has moved 1.0 Å away from the defect's site.", "These energies put the crystal 40 meV per atom above its competing phases of other formulas, so it is taken as level with them, which narrows the chemical potentials' range or fixes them.", "At a charge of 0 the defect can capture an electron from the conduction-band bottom, which frees 1.47 eV. The atoms then move, by 7.2 amu^½ Å in mass-weighted distance, and give 0.48 eV to phonons, so the emission peaks at 0.99 eV. Of that relaxation, 0.07 eV is the correction for the cell's size, mostly for the ions' polarisation beyond it. The motion and its forces are only those within the cell. By the forces that set off that motion, the phonons' mean energy is 21 meV, and so the Huang–Rhys factor is 23. That makes the band 0.24 eV wide at half its height in the cold, and 0.38 eV at 300 K. The two states' parabolas cross 0.51 eV up, which is the classical barrier to capture without light. Any error in HSE06's gap passes into these energies. Stiff modes rule the phonons' mean energy, so the Huang–Rhys factor is a lower bound. In our tests in GaN, this method's emission peaks were 0.15 to 0.9 eV too low.", "At a charge of +3 and +2, where it isn't stable, the last carriers may be the band's own, which only so small a cell holds near the defect. The charge −2 is stable by only 0.04 eV, which is within this method's error, so it may not be stable at all. Only the nearest neighbours are listed, so longer bonds may be left out. HSE06 often makes so wide a gap too narrow, by a few tenths of an eV or, in the widest, by over 2 eV, so levels may lie further from one edge or both than is given, and one just inside the true gap may be missed. The edges' error also passes into the formation energies of charged states, and of those with a shallow or localised carrier.", "The remaining notes are on the crystal's structure and ground state.", "The crystal lies 58 meV per atom above another structure of this formula, one from the Materials Project in space group I4_1md."], "on_the_method": {"known_error": "This sort of defect wasn't checked systematically, but donors' levels deeper than 0.1 eV were 0.4 eV from measured ones on average, and anion vacancies' 0.6 eV; formation energies were 0.5 eV off for Schottky and Frenkel pairs, nearly all in halides, and a like calculation of neutral oxygen vacancies was 0.8 eV off."}}, "run_times": {"this_property": ["Our DFT code, r²SCAN single point, 2 runs (10 atoms): 8 s (36 k-points) and 23 s (180 k-points) on 4 vCPUs (AMD EPYC).", "Our DFT code, r²SCAN single point with band energies (10 atoms, 36 k-points, bands at 90 k-points): 10 s on 16 vCPUs (AMD EPYC).", "Our DFT code, r²SCAN single point with band energies, 3 runs (10 atoms): from 8 s (36 k-points, bands at 5 k-points) to 23 s (100 k-points, bands at 4 k-points) on 4 vCPUs, summing to 42 s.", "Our DFT code, HSE06 single point with band energies (10 atoms, 36 k-points, bands at 1 k-point): 84 s on 16 vCPUs (Intel Xeon).", "Our DFT code, r²SCAN DFPT Γ-point phonons, permittivity and Born charges with their ground state (10 atoms, 60 k-points, further k-points of its own for the field's response): 44 s on 16 vCPUs (AMD EPYC).", "pydefect, finite-size charge corrections, 40 runs: 1 to 5 s each on 4 vCPUs, summing to 98 s.", "Its runs, timed or not, include those on the perfect crystal, and any on an element, but not those behind its hull of competing phases."]}}